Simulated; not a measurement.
{"formula": "NiRuAs6", "space_group": "C2/m", "property": "band gap", "method": {"name": "HSE06, without phonons or spin–orbit coupling", "program": "dft", "known_error": "In our tests HSE06 closed several narrow gaps, of up to 0.3 eV, and an optical one of 0.75 eV. A zero can also be false where the real crystal has a lower symmetry."}, "caution": "The crystal's structure or ground state is in some doubt; see the notes after the results.", "values": {"band_gap_eV": 0.0}, "structure": {"cell": {"a": 11.794, "b": 8.422, "c": 8.391, "beta": 134.64}, "sites": [["Ni", "4e", 0.25, 0.25, 0], ["Ru", "4f", 0.25, 0.25, 0.5], ["As", "4i", 0.1461, 0, 0.3014], ["As", "4i", 0.1494, 0, 0.9966], ["As", "8j", 0.003, 0.3464, 0.651], ["As", "8j", 0.1541, 0.3521, 0.1523]], "relaxed_in": "r²SCAN", "starting_structure": "a calculated one from the Alexandria database"}, "ground_state": {"method": "r²SCAN", "program": "dft", "energy_above_hull_meV_per_atom": 0, "band_gap_eV": 0.0, "magnetic_order": "none"}, "notes_on_the_results": {"notes": ["The valence and conduction bands overlap, by at least 0.08 eV.", "The remaining notes are on the crystal's structure and ground state.", "The ground state's bands, in r²SCAN, touch or overlap only slightly, and that functional can close a real gap."]}, "run_times": {"this_property": ["HSE06 single point with band energies (16 atoms, 60 k-points, bands at 9 k-points): 57 s on 16 vCPUs (AMD EPYC)."]}}